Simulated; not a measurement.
{"series": "The ions of M(C6H6)(CO)3, in the gas", "what_changes": "the central atom, M", "about": "These values are gathered from the members' own records, and the series may have further members that aren't given here. A pair of members is compared in the methods that have both. The methods disagree on it if two put it in opposite orders, each by more than any stated margin, and it's otherwise too close to tell if one is within that margin. Signs are counted likewise. A percentage is null where the mean size is within the margin. Agreement between methods doesn't show that they're right.", "quantities": [{"quantity": "the vertical ionisation energy, in eV", "methods_and_checks": ["Single points in PySCF, in a triple-zeta basis with diffuse functions (quadruple zeta for CCSD(T)), on ωB97X-D3(BJ) structures, with a shared spin–orbit shift and, unless the value is vertical, zero-point energy. A member may never have been made. The check that follows covers only the members that are marked as within it. On 24 measured vertical ionisation energies of transition metals' compounds (d⁰ and d¹⁰ halides and oxides, metallocenes and two carbonyls), ωB97M-V is off by a mean of 0.22 eV (2.3%), which passes the limit of 5% that was set beforehand, as do its trends."], "members": [{"member": "Cr(C6H6)(CO)3", "note": "The double hybrid lies 0.66 eV outside the other functionals' range for this value. Either side may be wrong, as where one determinant describes a species badly. In PBE0-D3(BJ) and r²SCAN-D4, Cr(C6H6)(CO)3⁺ at the neutral's structure slid away from the electronic state that it started in.", "ωB97M-V": 7.15, "PBE0-D3(BJ)": 7.3, "r²SCAN-D4": 7.49, "B2GP-PLYP-D3(BJ)": 8.15}, {"member": "Mo(C6H6)(CO)3", "ωB97M-V": 7.35, "PBE0-D3(BJ)": 7.57, "r²SCAN-D4": 7.65, "B2GP-PLYP-D3(BJ)": 7.74}, {"member": "W(C6H6)(CO)3", "ωB97M-V": 7.19, "PBE0-D3(BJ)": 7.43, "r²SCAN-D4": 7.51, "B2GP-PLYP-D3(BJ)": 7.55}], "agreement": {"margin": 0.05, "all methods": {"on_each_member's_sign": {"agree": 3, "disagree": 0}, "on_each_pair's_order": {"agree": 1, "disagree": 2}}, "PBE0-D3(BJ) against ωB97M-V": {"on_each_member's_sign": {"agree": 3, "disagree": 0}, "on_each_pair's_order": {"agree": 2, "disagree": 0, "too_close_to_tell": 1}, "mean_difference": 0.203, "mean_absolute_difference_as_percent_of_the_mean_size": 2.8, "mean_absolute_difference_in_changes_between_members_as_percent_of_their_mean_size": 45.0}, "r²SCAN-D4 against ωB97M-V": {"on_each_member's_sign": {"agree": 3, "disagree": 0}, "on_each_pair's_order": {"agree": 2, "disagree": 0, "too_close_to_tell": 1}, "mean_difference": 0.32, "mean_absolute_difference_as_percent_of_the_mean_size": 4.4, "mean_absolute_difference_in_changes_between_members_as_percent_of_their_mean_size": 20.0}, "B2GP-PLYP-D3(BJ) against ωB97M-V": {"on_each_member's_sign": {"agree": 3, "disagree": 0}, "on_each_pair's_order": {"agree": 1, "disagree": 1, "too_close_to_tell": 1}, "mean_difference": 0.583, "mean_absolute_difference_as_percent_of_the_mean_size": 8.1, "mean_absolute_difference_in_changes_between_members_as_percent_of_their_mean_size": 320.0}}}, {"quantity": "the adiabatic ionisation energy, in eV", "methods_and_checks": ["Single points in PySCF, in a triple-zeta basis with diffuse functions (quadruple zeta for CCSD(T)), on ωB97X-D3(BJ) structures, with a shared spin–orbit shift and, unless the value is vertical, zero-point energy. A member may never have been made. Each ion has the lowest form that any start reached. Other isomers weren't searched for, and may lie lower. The check that follows covers only the members that are marked as within it. On 23 measured adiabatic ionisation energies of transition metals' compounds (small oxides, carbonyls, Cp compounds and three monofluorides), ωB97M-V is off by a mean of 0.22 eV (2.9%), which passes the limit of 5% that was set beforehand, as do its trends."], "members": [{"member": "Cr(C6H6)(CO)3", "note": "ωB97M-V lies 0.34 eV outside the other functionals' range for this value, so the main value is unsure. In smaller compounds of transition metals where it did so, CCSD(T) usually lay towards the others. The double hybrid lies 0.74 eV outside the other functionals' range for this value. Either side may be wrong, as where one determinant describes a species badly.", "ωB97M-V": 6.7, "PBE0-D3(BJ)": 7.04, "r²SCAN-D4": 7.3, "B2GP-PLYP-D3(BJ)": 8.03}, {"member": "Mo(C6H6)(CO)3", "ωB97M-V": 6.96, "PBE0-D3(BJ)": 7.25, "r²SCAN-D4": 7.35, "B2GP-PLYP-D3(BJ)": 7.43}, {"member": "W(C6H6)(CO)3", "ωB97M-V": 7.03, "PBE0-D3(BJ)": 7.31, "r²SCAN-D4": 7.41, "B2GP-PLYP-D3(BJ)": 7.43}], "agreement": {"margin": 0.05, "all methods": {"on_each_member's_sign": {"agree": 3, "disagree": 0}, "on_each_pair's_order": {"agree": 0, "disagree": 2, "too_close_to_tell": 1}}, "PBE0-D3(BJ) against ωB97M-V": {"on_each_member's_sign": {"agree": 3, "disagree": 0}, "on_each_pair's_order": {"agree": 3, "disagree": 0}, "mean_difference": 0.303, "mean_absolute_difference_as_percent_of_the_mean_size": 4.4, "mean_absolute_difference_in_changes_between_members_as_percent_of_their_mean_size": 18.2}, "r²SCAN-D4 against ωB97M-V": {"on_each_member's_sign": {"agree": 3, "disagree": 0}, "on_each_pair's_order": {"agree": 2, "disagree": 0, "too_close_to_tell": 1}, "mean_difference": 0.457, "mean_absolute_difference_as_percent_of_the_mean_size": 6.6, "mean_absolute_difference_in_changes_between_members_as_percent_of_their_mean_size": 66.7}, "B2GP-PLYP-D3(BJ) against ωB97M-V": {"on_each_member's_sign": {"agree": 3, "disagree": 0}, "on_each_pair's_order": {"agree": 0, "disagree": 2, "too_close_to_tell": 1}, "mean_difference": 0.733, "mean_absolute_difference_as_percent_of_the_mean_size": 10.6, "mean_absolute_difference_in_changes_between_members_as_percent_of_their_mean_size": 281.8}}}, {"quantity": "the adiabatic electron affinity, in eV", "methods_and_checks": ["Single points in PySCF, in a triple-zeta basis with diffuse functions (quadruple zeta for CCSD(T)), on ωB97X-D3(BJ) structures, with a shared spin–orbit shift and, unless the value is vertical, zero-point energy. A member may never have been made. Each ion has the lowest form that any start reached. Other isomers weren't searched for, and may lie lower. The check that follows covers only the members that are marked as within it. On 36 measured adiabatic electron affinities of transition metals' compounds (mostly oxides and carbonyls, with only two halides), ωB97M-V is off by a mean of 0.20 eV (9.8%), which passes the limit of 12% that was set beforehand, as do its trends."], "members": [{"member": "Cr(C6H6)(CO)3", "note": "In ωB97M-V the anion lies above the neutral and a free electron, so it's at best metastable. The double hybrid lies 0.85 eV outside the other functionals' range for this value. Either side may be wrong, as where one determinant describes a species badly. In the reference determinant of B2GP-PLYP-D3(BJ), Cr(C6H6)(CO)3⁻ is a mixture of spins (⟨S²⟩ is 1.32, against 0.75 for a pure doublet), which makes B2GP-PLYP-D3(BJ) less sure.", "ωB97M-V": 0.0, "PBE0-D3(BJ)": 0.22, "r²SCAN-D4": 0.41, "B2GP-PLYP-D3(BJ)": -0.86}, {"member": "Mo(C6H6)(CO)3", "ωB97M-V": 0.23, "PBE0-D3(BJ)": 0.43, "r²SCAN-D4": 0.6, "B2GP-PLYP-D3(BJ)": 0.34}, {"member": "W(C6H6)(CO)3", "ωB97M-V": 0.28, "PBE0-D3(BJ)": 0.47, "r²SCAN-D4": 0.62, "B2GP-PLYP-D3(BJ)": 0.37}], "agreement": {"margin": 0.05, "all methods": {"on_each_member's_sign": {"agree": 2, "disagree": 1}, "on_each_pair's_order": {"agree": 2, "disagree": 0, "too_close_to_tell": 1}}, "PBE0-D3(BJ) against ωB97M-V": {"on_each_member's_sign": {"agree": 2, "disagree": 0, "too_close_to_tell": 1}, "on_each_pair's_order": {"agree": 2, "disagree": 0, "too_close_to_tell": 1}, "mean_difference": 0.203, "mean_absolute_difference_as_percent_of_the_mean_size": 119.6, "mean_absolute_difference_in_changes_between_members_as_percent_of_their_mean_size": 10.7}, "r²SCAN-D4 against ωB97M-V": {"on_each_member's_sign": {"agree": 2, "disagree": 0, "too_close_to_tell": 1}, "on_each_pair's_order": {"agree": 2, "disagree": 0, "too_close_to_tell": 1}, "mean_difference": 0.373, "mean_absolute_difference_as_percent_of_the_mean_size": 219.6, "mean_absolute_difference_in_changes_between_members_as_percent_of_their_mean_size": 25.0}, "B2GP-PLYP-D3(BJ) against ωB97M-V": {"on_each_member's_sign": {"agree": 2, "disagree": 0, "too_close_to_tell": 1}, "on_each_pair's_order": {"agree": 2, "disagree": 0, "too_close_to_tell": 1}, "mean_difference": -0.22, "mean_absolute_difference_as_percent_of_the_mean_size": 207.8, "mean_absolute_difference_in_changes_between_members_as_percent_of_their_mean_size": 346.4}}}, {"quantity": "the peak of the total cross section for ionisation by electrons, in Å²", "methods_and_checks": ["The binary-encounter-Bethe (BEB) model, on PySCF's Hartree–Fock orbitals with its threshold moved to DFT's ionisation energy, or on G₀W₀'s levels from ωB97X-D3(BJ). Both have core potentials beyond Ne. On 1 measured peak cross section of a transition metal's compound, BEB on Hartree–Fock's levels is off by 0.30 Å² (2.0%), but that is too few to judge."], "members": [{"member": "Cr(C6H6)(CO)3", "BEB on Hartree–Fock's levels": 23.4, "BEB on G₀W₀'s levels": 27.6}, {"member": "Mo(C6H6)(CO)3", "BEB on Hartree–Fock's levels": 25.5, "BEB on G₀W₀'s levels": 29.8}, {"member": "W(C6H6)(CO)3", "BEB on Hartree–Fock's levels": 25.8, "BEB on G₀W₀'s levels": 30.0}], "agreement": {"BEB on G₀W₀'s levels against BEB on Hartree–Fock's levels": {"on_each_member's_sign": {"agree": 3, "disagree": 0}, "on_each_pair's_order": {"agree": 3, "disagree": 0}, "mean_difference": 4.23, "mean_absolute_difference_as_percent_of_the_mean_size": 17.0, "mean_absolute_difference_in_changes_between_members_as_percent_of_their_mean_size": 4.2}}}, {"quantity": "the mean static electronic polarisability, in Å³", "methods_and_checks": ["ωB97M-V without its VV10 term, in PySCF, with all electrons in x2c-TZVPPall and diffuse functions. The polarisability is the electronic part alone, from the dipole in small static fields. The check that follows covers only the members that are marked as within it. On 16 measured polarisabilities (of hydrides, halides, three metallocenes and OsO4), ωB97M-V is off by a mean of 0.31 Å³ (3.6%), which passes the limit of 6% that was set beforehand, as do its trends."], "members": [{"member": "Cr(C6H6)(CO)3", "ωB97M-V": 20.3}, {"member": "Mo(C6H6)(CO)3", "ωB97M-V": 22.5}, {"member": "W(C6H6)(CO)3", "ωB97M-V": 23.0}]}]}